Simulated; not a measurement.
{"material": "amorphous Si₄₅Ba₃₀B₁₈La₇ oxide", "family": "silicate glasses and oxynitrides", "design": {"base": "Si", "second": "La", "second_percent": 7, "third": "Ba", "third_percent": 30, "fourth": "B", "fourth_percent": 18, "nitrogen": 0}, "nominal_atomic_percent": {"B": 6.99, "Ba": 11.65, "La": 2.72, "O": 61.17, "Si": 17.48}, "method": "One cell of this glass, which learned potentials quenched from the melt and DFT then relaxed. One cell's values scatter about the glass's. Springs kept the hot anions from pairing. So fast a quench leaves more disorder than a real glass has, and the composition may really crystallise or unmix. VASP then calculated the cells in r²SCAN+rVV10 at one k-point, without spin. A learned potential proposes how the ions follow a strain or a field, and directions in which it slides are pinned. That can leave one cell's modulus a fifth too high. The moduli are Voigt's averages, an upper bound. Neighbours are counted within 1.32 times the cation's usual distance to its three nearest anions, and their means are over the cations. The mean bond length averages each kind of bond's median. The formation energy is from the elements' crystals and molecules, with no correction. The electrons' responses are plain r²SCAN's. The spectrum is of independent electrons on a finer mesh, with the empty bands raised by HSE06's shift. Tauc's line is fitted where α is 30,000 to 200,000 per cm, and no gap is given where it ends well below the cells' lowest transitions. The index is at 633 nm, from ε∞ in a finite field, with that spectrum's dispersion.", "check_against_measurements": {"summary": "Against measurements on dense films and bulk glasses of oxides and oxynitrides, this method's mean error, and its root-mean-square error in a change, were: density 1% low and 5% (45 cases); Young's modulus 18% low and 21% (29 cases); index 1% high and 3% (34 cases); dielectric constant κ 3% low and 37% (76 cases); Tauc gap 13% low and 23% (31 cases, and 1 with no value). Over amorphous materials of all sorts, they were 1% high and 2% for 50 bond lengths, and 1% high and 13% for 53 coordination numbers. No formation energy or thermal conductivity was compared.", "properties": {"density": {"bar": "met", "least_change_taken_as_resolved": "12%"}, "Young's modulus": {"bar": "missed, with an error in a change of 21% (23% among films), against a bar of 11% and 64% for predicting no change", "least_change_taken_as_resolved": "26%"}, "refractive index": {"bar": "missed, with an error in a change of 4.1% among films, against a bar of 3.5% and 19% for predicting no change", "least_change_taken_as_resolved": "7%"}, "dielectric constant κ": {"bar": "missed, with an error in a change of 37% (45% among films), against a bar of 15% and 90% for predicting no change", "least_change_taken_as_resolved": "57%"}, "Tauc gap": {"bar": "missed, with an error in a change of 23%, against a bar of 9% and 39% for predicting no change", "least_change_taken_as_resolved": "26%"}, "mean bond length": {"bar": "missed, with an error in a change of 2.7% among films, against a bar of 2% and 22% for predicting no change", "least_change_taken_as_resolved": "4%"}, "mean coordination number": {"bar": "missed, with an error in a change of 13% (15% among films), against a bar of 10% and 69% for predicting no change", "least_change_taken_as_resolved": "17%"}}}, "atoms_in_the_cell": {"B": 7, "Ba": 12, "La": 3, "O": 63, "Si": 18}, "density_g_per_cm3": 3.871, "youngs_modulus_gpa": 55.402, "mean_coordination": 5.15, "mean_bond_length_angstrom": 2.211, "formation_energy_ev_per_atom": -3.109, "static_dielectric_constant": 8.643, "refractive_index": 1.656, "tauc_gap_ev": 6.277, "bulk_modulus_gpa": 47.734, "shear_modulus_gpa": 21.201, "electronic_dielectric_constant": 2.7, "hse06_gap_between_levels_at_gamma_ev": 5.368, "failures": [], "structure_from_the_learned_potential": {"cubic_cell_side_angstrom": 11.663, "positions_angstrom": {"B": [[6.946, 7.67, 0.975], [2.6, 0.327, 8.812], [0.813, 3.347, 10.767], [5.242, 8.661, 2.482], [3.533, 6.23, 7.513], [0.049, 2.213, 5.88], [4.705, 7.146, 5.387]], "Ba": [[11.194, 0.448, 8.869], [3.174, 1.039, 6.004], [1.799, 8.222, 2.034], [4.111, 3.511, 9.581], [4.353, 8.034, 10.495], [0.799, 9.28, 6.442], [6.409, 11.078, 10.907], [0.034, 0.488, 2.965], [9.8, 7.923, 10.891], [7.057, 5.845, 8.436], [2.484, 4.977, 4.909], [7.335, 6.143, 4.0]], "La": [[0.243, 4.842, 8.189], [9.229, 11.501, 5.663], [9.022, 9.638, 2.712]], "O": [[0.105, 0.86, 5.928], [7.415, 6.337, 1.043], [0.036, 3.535, 2.955], [6.399, 0.498, 8.118], [4.624, 6.455, 4.259], [7.287, 2.937, 8.907], [2.938, 1.266, 0.766], [9.728, 7.371, 3.067], [0.309, 2.884, 9.646], [6.237, 3.602, 4.067], [0.567, 7.406, 4.292], [2.019, 11.173, 7.89], [4.631, 2.194, 2.563], [11.562, 7.214, 7.6], [5.44, 10.605, 6.085], [2.374, 1.214, 3.42], [5.812, 8.015, 5.625], [6.974, 8.366, 11.527], [3.67, 7.058, 6.342], [9.049, 3.594, 3.281], [8.946, 0.875, 3.627], [10.843, 0.219, 11.573], [10.961, 9.505, 1.198], [11.461, 5.96, 10.423], [3.499, 1.288, 8.526], [4.317, 3.389, 5.902], [9.687, 1.918, 1.412], [7.781, 4.066, 11.3], [2.442, 3.504, 2.088], [7.662, 10.065, 7.242], [11.624, 9.711, 10.28], [1.795, 4.41, 10.709], [5.455, 9.759, 8.739], [7.516, 9.875, 4.543], [5.905, 4.372, 1.608], [9.81, 7.457, 5.65], [2.052, 0.307, 10.142], [2.098, 7.101, 11.37], [5.65, 5.516, 10.83], [8.489, 11.235, 0.941], [1.427, 10.801, 0.716], [10.578, 10.263, 4.233], [10.633, 5.335, 4.525], [4.47, 6.187, 8.459], [5.96, 2.118, 10.989], [7.171, 2.144, 2.105], [6.741, 2.353, 6.346], [10.217, 10.112, 7.392], [8.598, 1.526, 10.737], [9.646, 5.483, 7.572], [0.913, 3.117, 6.407], [4.302, 8.289, 1.65], [3.938, 10.586, 11.469], [5.051, 9.471, 3.615], [2.391, 5.47, 7.54], [6.615, 8.241, 2.249], [10.59, 2.713, 5.141], [0.451, 2.977, 0.392], [8.962, 7.918, 8.134], [0.824, 5.461, 1.253], [6.517, 4.986, 6.206], [8.746, 10.066, 9.694], [8.882, 1.269, 7.533]], "Si": [[8.671, 2.1, 2.671], [1.134, 5.862, 11.288], [5.886, 3.613, 5.699], [10.682, 6.992, 4.3], [5.947, 3.078, 2.567], [2.7, 11.54, 11.571], [9.35, 0.749, 0.314], [11.623, 10.4, 0.023], [10.021, 7.001, 7.216], [10.481, 3.843, 4.011], [6.14, 10.604, 7.612], [0.926, 3.891, 1.649], [3.081, 1.967, 2.219], [6.012, 9.52, 4.953], [7.382, 2.643, 10.561], [6.635, 5.061, 0.311], [8.916, 9.596, 8.204], [7.388, 1.766, 7.722]]}}, "structure_relaxed_by_dft": {"cubic_cell_side_angstrom": 11.616, "positions_angstrom": {"B": [[6.906, 7.6, 1.018], [2.629, 0.34, 8.752], [0.861, 3.278, 10.751], [5.22, 8.621, 2.483], [3.503, 6.22, 7.471], [0.038, 2.183, 5.868], [4.685, 7.134, 5.359]], "Ba": [[11.162, 0.46, 8.786], [3.191, 1.063, 5.939], [1.814, 8.266, 2.025], [4.09, 3.526, 9.433], [4.295, 7.983, 10.447], [0.818, 9.274, 6.387], [6.382, 11.02, 10.877], [11.605, 0.449, 2.892], [9.81, 7.884, 10.804], [7.032, 5.869, 8.468], [2.443, 5.005, 4.869], [7.343, 6.129, 4.021]], "La": [[0.224, 4.782, 8.156], [9.174, 11.473, 5.613], [8.954, 9.584, 2.65]], "O": [[0.049, 0.825, 5.846], [7.234, 6.237, 1.146], [0.048, 3.418, 2.981], [6.395, 0.508, 8.095], [4.623, 6.437, 4.233], [7.229, 2.964, 8.859], [3.025, 1.246, 0.762], [9.712, 7.329, 3.005], [0.332, 2.845, 9.625], [6.189, 3.649, 4.062], [0.597, 7.464, 4.267], [2.007, 11.164, 7.828], [4.633, 2.051, 2.717], [11.521, 7.182, 7.558], [5.384, 10.591, 6.063], [2.352, 1.011, 3.382], [5.788, 8.009, 5.612], [7.042, 8.28, 11.517], [3.625, 7.046, 6.294], [9.03, 3.654, 3.275], [8.978, 0.953, 3.597], [10.798, 0.245, 11.48], [10.909, 9.487, 1.151], [11.398, 5.853, 10.423], [3.566, 1.26, 8.458], [4.271, 3.44, 5.915], [9.641, 1.993, 1.348], [7.674, 4.042, 11.287], [2.472, 3.398, 2.183], [7.606, 10.017, 7.197], [0.008, 9.688, 10.192], [1.826, 4.362, 10.702], [5.407, 9.728, 8.712], [7.457, 9.896, 4.497], [5.685, 4.255, 1.559], [9.764, 7.417, 5.591], [2.082, 0.343, 10.084], [2.041, 7.069, 11.368], [5.552, 5.494, 10.783], [8.465, 11.24, 0.943], [1.422, 10.798, 0.698], [10.496, 10.2, 4.179], [10.733, 5.341, 4.479], [4.458, 6.188, 8.4], [5.893, 2.072, 10.917], [7.143, 2.179, 2.113], [6.68, 2.351, 6.306], [10.168, 10.076, 7.332], [8.544, 1.538, 10.648], [9.598, 5.446, 7.521], [0.957, 3.03, 6.408], [4.318, 8.22, 1.621], [3.92, 10.493, 11.413], [4.983, 9.443, 3.606], [2.366, 5.449, 7.517], [6.608, 8.235, 2.278], [10.522, 2.781, 5.218], [0.536, 2.869, 0.425], [8.925, 7.883, 8.082], [0.849, 5.36, 1.304], [6.496, 5.002, 6.228], [8.71, 10.028, 9.646], [8.862, 1.32, 7.486]], "Si": [[8.657, 2.166, 2.636], [1.126, 5.787, 11.292], [5.844, 3.644, 5.698], [10.676, 6.997, 4.249], [5.876, 3.041, 2.598], [2.717, 11.499, 11.509], [9.314, 0.794, 0.277], [11.586, 10.385, 11.599], [9.983, 6.967, 7.162], [10.466, 3.842, 4.025], [6.096, 10.578, 7.587], [0.967, 3.789, 1.694], [3.102, 1.849, 2.26], [5.966, 9.511, 4.932], [7.306, 2.634, 10.504], [6.486, 4.996, 0.339], [8.871, 9.56, 8.149], [7.355, 1.79, 7.68]]}}, "run_times": ["melt and quench on the learned potential PET-MAD-S 1.6, 6 runs (98 to 103 atoms): 8,142 to 10,499 s each on 4 vCPUs (AMD EPYC).", "r²SCAN+rVV10 relaxation in VASP, 6 runs (98 to 103 atoms): 346 to 5,572 s each on 16 vCPUs (AMD EPYC, Intel Xeon).", "r²SCAN response to a field in VASP, 4 runs (98 to 103 atoms): 1,150 to 2,269 s each on 16 vCPUs (AMD EPYC, Intel Xeon).", "r²SCAN+rVV10 force constants in VASP, 4 runs (98 to 103 atoms): 722 to 956 s each on 16 vCPUs (AMD EPYC, Intel Xeon).", "r²SCAN+rVV10 elastic constants in VASP, 6 runs (98 to 103 atoms): 865 to 1,674 s each on 16 vCPUs (AMD EPYC, Intel Xeon).", "HSE06 levels in VASP, 4 runs (98 to 103 atoms): 173 to 363 s each on 16 vCPUs (AMD EPYC, Intel Xeon).", "r²SCAN optical spectrum in VASP, 4 runs (98 to 103 atoms): 595 to 787 s each on 16 vCPUs (AMD EPYC, Intel Xeon)."]}